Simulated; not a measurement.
{"formula": "ZrO2", "space_group": "P2_1/c", "property": "point defect", "of": {"defect": "S on O's site", "site": ["O", "4e", 0.4311, 0.1671, 0.6554]}, "method": {"name": "DD-RSH-CAM supercell at one k-point, with the atoms held where r²SCAN left them after a search in PBEsol, and corrected for its size", "program": "VASP 6.6.1, with our DFT code for the band gap and the permittivities, and pydefect 0.10.1 for the correction"}, "notes": ["No charge more positive than +4 was calculated, though it may reach one, so a level may be missing. An electron that might trap itself beside it wasn't sought. Only the nearest neighbours are listed, so longer bonds may be left out.", "The remaining notes are on the crystal's structure and ground state.", "The gap in r²SCAN is typically 20 to 30% too narrow, by our tests."], "caution": "Some of these results are doubtful; see the notes after them.", "values": {"host_band_gap_eV": 6.16, "stable_charges": [4, 2, 0, -2], "further_charges_may_be_stable": true, "transition_levels": [{"charges": "+4/+2", "above_valence_band_eV": 2.27, "below_conduction_band_eV": 3.9}, {"charges": "+2/0", "above_valence_band_eV": 2.7, "below_conduction_band_eV": 3.46}, {"charges": "0/-2", "above_valence_band_eV": 5.83, "below_conduction_band_eV": 0.33}]}, "structure": {"cell": {"a": 5.154, "b": 5.226, "c": 5.331, "beta": 99.41}, "sites": [["Zr", "4e", 0.2239, 0.0421, 0.2903], ["O", "4e", 0.0503, 0.7573, 0.0222], ["O", "4e", 0.4311, 0.1671, 0.6554]], "relaxed_in": "r²SCAN", "starting_structure": "a calculated one from the Open Quantum Materials Database"}, "ground_state": {"method": "r²SCAN", "program": "our DFT code", "energy_above_hull_meV_per_atom": 0, "magnetic_order": "none"}, "notes_on_the_results": {"notes": ["Charges from +4 to −2 were calculated, in a supercell of 72 atoms whose images lie 9.6 Å apart. There, at one mean-value k-point, away from Γ, VASP relaxed 25 defect structures with PBEsol, and then, with r²SCAN, the best at each charge that the defect held. A relaxation stops, often at its first step in the second functional, once it is predicted to gain under 4 meV more in the first or 8 meV in the second, and that gain is counted. One that runs out of steps may have up to 50 meV left. The size correction (after Kumagai and Oba) uses a static permittivity of 17 to 23 by axis. Of two sites it is on the one that is lowest at a charge of 0, by 0.37 eV in PBEsol. Its other charges were started only there, and on another site its levels may differ.", "VASP then ran DD-RSH-CAM on seven of the defect's structures and on the perfect cell, with the atoms held. Those are the states that were stable in r²SCAN or might become so, and the hybrid hasn't tested any other charge. The valence-band top is the perfect cell's highest level, moved by r²SCAN's step from its k-point to the true top, and the gap of 6.2 eV is DD-RSH-CAM's by our DFT code. DD-RSH-CAM's share of exact exchange falls from 100% at short range to 21% at long range, which is the inverse of the crystal's electronic permittivity, and is half way between at 0.3 Å. Where a band edge is made of d levels whose shell isn't full, DD-RSH-CAM's gap can be far too wide: by 1 to 3 eV in the monoxides from MnO to NiO (Liu et al., 2020, J. Phys.: Condens. Matter 32, 015502). In our tests it is 0.7 eV too wide in TiO₂, whose shell is empty, and in LiCoO₂, whose cobalt has no moment, it is 6.5 eV where HSE06 gives 4.2.", "As the Fermi level rises through the gap, the defect's charge goes from +4 to +2, then 0, then −2. (+4/+2) lies 2.27 eV above the valence-band top and 3.90 eV below the conduction-band bottom. It takes more than one electron at once (negative U), and there the charge +3 lies 0.47 eV higher. (+2/0) lies 2.70 eV above the valence-band top and 3.46 eV below the conduction-band bottom. It takes more than one electron at once (negative U), and there the charge +1 lies 0.50 eV higher. (0/−2) lies 5.83 eV above the valence-band top and 0.33 eV below the conduction-band bottom. It takes more than one electron at once, but there the charge −1 lies 0.02 eV higher, so near that a negative U isn't shown.", "Counting from the valence-band top, the study from r²SCAN's energies, in HSE06's gap of 5.2 eV, has (+4/+2) at 1.50 eV; (+2/0) at 1.98 eV; (0/−2) at 5.13 eV. That puts (+4/+2) 3.70 eV, (+2/0) 3.22 eV and (0/−2) 0.07 eV below HSE06's conduction-band bottom.", "At a charge of 0, it has 3 Zr at 2.40 to 2.61 Å and 5 O at 2.69 to 2.88 Å, where O had 3 Zr at 2.05 to 2.16 Å and 5 O at 2.55 to 2.97 Å, and lies 0.8 Å off the site. At a charge of −2, it has 4 Zr at 2.38 to 2.69 Å and 4 O at 2.59 to 2.83 Å, where O had 3 Zr at 2.05 to 2.16 Å and 2 O at 2.85 to 2.96 Å, and lies 1.1 Å off the site. At a charge of +2, it has 1 O at 1.75 Å, where O had 3 Zr at 2.05 to 2.16 Å (of which 3 Zr are now 2.42 to 3.35 Å away), and lies 1.5 Å off the site. At a charge of +4, it has 2 O at 1.61 Å, where O had 3 Zr at 2.05 to 2.16 Å (of which 3 Zr are now 2.51 to 3.08 Å away), and lies 1.2 Å off the site, and one O atom has moved 0.8 Å towards the defect's site.", "At a charge of +4, DD-RSH-CAM leaves a force of 1.4 eV/Å, net of any in the perfect cell, on an atom, so that state might gain up to some tenths of an eV by relaxing.", "The remaining notes are on the crystal's structure and ground state.", "The crystal's relaxation moved far from the starting structure."], "on_the_method": {"known_error": "This sort of defect wasn't checked systematically, but donors' levels deeper than 0.1 eV were 0.4 eV from measured ones on average, and anion vacancies' 0.2 eV."}}, "run_times": {"this_property": ["Our DFT code, r²SCAN DFPT permittivity and Born charges with their ground state (12 atoms, 72 k-points, further k-points of its own for the field's response): 11 s on 16 vCPUs (AMD EPYC).", "Our DFT code, RPA@r²SCAN dielectric matrix at one q-point with its ground state (12 atoms, 4 k-points, 1,272 empty bands, 150 eV screening cutoff): 13 s on 16 vCPUs (AMD EPYC).", "Our DFT code, DD-RSH-CAM single point (12 atoms, 40 k-points): 21 s on 16 vCPUs (AMD EPYC).", "Our DFT code, DD-RSH-CAM's screened stand-in single point with band energies (12 atoms, 40 k-points, bands at 3 k-points): 42 s on 16 vCPUs (Intel Xeon).", "Our DFT code, r²SCAN single point (12 atoms, 72 k-points): 22 s on 4 vCPUs (Intel Xeon).", "Our DFT code, HSE06 single point with band energies (12 atoms, 40 k-points, bands at 3 k-points): 31 s on 16 vCPUs (AMD EPYC).", "Our DFT code, r²SCAN single point with band energies (12 atoms, 126 k-points, bands at 4 k-points): 12 s on 4 vCPUs (Intel Xeon).", "Our DFT code, r²SCAN DFPT Γ-point phonons, permittivity and Born charges with their ground state (12 atoms, 72 k-points, further k-points of its own for the field's response): 23 s on 16 vCPUs (AMD EPYC).", "pydefect, finite-size charge corrections, 32 runs: 2 to 3 s each on 4 vCPUs, summing to 84 s.", "Its runs, timed or not, include those on the perfect crystal, and the semilocal search for the defect's structures."]}}